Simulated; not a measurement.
{"step": "SiBr2I* → SiBr2* + I*", "face": "NbSi₂(10-12)", "about": "Part of a network of reactions for the thermal atomic layer deposition of NbSi2 on itself. The slab was cut from the crystal at rev-vdW-DF2's lattice (a = 4.810, c = 6.607 Å), and is 7.6 Å thick, with its lowest 52% of atoms held and Si outermost. In rev-vdW-DF2 it had the lowest surface energy, by only 1 to 3%, of 24 endings of 6 low-index faces that aren't polar, each in its smallest cell, at chemical potentials midway between those of the film's equilibria with its two neighbouring solids. In rev-vdW-DF2's tests of this slab with Cl, CO and an adatom, a finer k-mesh than the energies' moved an energy of adsorption by up to 0.006 eV (0.5%), a wider cell (where the site was the same) by 0.01 eV (1.0%), and more held layers by 0.03 eV (2.5%), where the percentages are of those energies' mean size.", "method": "Plane-wave PAW DFT in our DFT code. rev-vdW-DF2 made the structures and vibrations, from starts that learned potentials proposed, and r²SCAN+rVV10, optB88-vdW and RPBE are single points on those structures. optB88-vdW is close kin to rev-vdW-DF2, so their agreement shows little, and RPBE has no dispersion, so it binds large fragments too weakly. A star marks what is adsorbed. Each fragment is alone in its cell on a clean face, where a film that grows is crowded and rough. Energies are electronic, with no zero-point energy unless they say so. The slab is Nb27Si60, with its lowest 45 atoms held, in a cell of 1.53 nm² by 25 Å, with a dipole correction. Its k-mesh is 2×2 shifted for structures and 3×3 shifted for energies, which are extrapolated from a Gaussian smearing of 0.2 eV. Each energy had a search for lower electronic states. rev-vdW-DF2's also tested for a magnet, and the other methods have spin only where it found one. Wavenumbers are with the slab held still, so by the reduced mass the stretch of a bond to one of its atoms is too low, by up to about half where that atom is much the lighter. Reactants and products are each at their lowest found, and apart, from runs that aren't among those timed here. Atoms count as bonded within 1.22 times the sum of their covalent radii plus 0.1 Å, and hollows of different stacking aren't told apart.", "search": "The learned potential PET-MAD began 18 scans and 40 guesses with the bonds half made, and refined the lowest, which it also tried at 24 other places. Another learned potential climbed from 32 copies of the lowest tops. DFT tried 3 of the lowest paths, and a lower one may exist. Moves between sites and conformers are taken to be faster than the step. One calculator jumped between all these structures, which is the likely cause of any warning on its trajectory's energy.", "known_errors": ["Against 15 barriers of small molecules on Ru, Rh, Ir and NiAl, derived from measurements (three are those of functionals that match molecular beams, one of them RPBE), the mean absolute error was 0.41 eV (46% of the mean size) in rev-vdW-DF2, 0.50 (55%) in r²SCAN+rVV10, 0.35 (39%) in optB88-vdW and 0.16 (18%) in RPBE. On average rev-vdW-DF2 put the 7 from the gas 0.56 eV (77%) too low, the 5 splittings on the surface 0.29 eV (31%) too low and the 3 recombinations 0.28 eV (22%) too high. In rev-vdW-DF2, 29 differences between them of over 0.2 eV (0.87 on average) were 58% off, and 86% had the right sign. So rev-vdW-DF2 missed our pass mark (0.2 eV and 25%, with differences under 50% off and 85% right in sign). RPBE met it. Trends between faces are barely tested. No measured case had a halogen, a precursor or a large ligand, or was on Mo or a silicide.", "A random 162 steps were searched again on PET-MAD alone, about three times as hard and from another seed. In rev-vdW-DF2 its top was over 0.1 eV lower (about 14% of a typical barrier) in 24, and that much higher in 11. Only 10 of the lower ones were converged saddles that lead to the products, and those were at most 0.5 eV lower.", "As a test of the program alone, VASP made r²SCAN+rVV10 single points on the same structures for 1099 steps of smaller fragments without spin. Its barriers differed from our DFT code's by a mean 0.004 eV (0.6% of their mean size), and by at most 0.03."], "outcome": "The top is a saddle that was converged on DFT's forces, with a negative curvature along its mode. DFT relaxations from its two sides gave the structures before and after it. Those could stop at 0.05 eV/Å, so either may be a shelf and no true minimum.", "top_above_the_reactants_eV": {"rev-vdW-DF2": 0.07, "r²SCAN+rVV10": 0.06, "optB88-vdW": 0.07, "RPBE": 0.09, "range": "0.03 eV, of values near zero (0.01 eV without RPBE)"}, "reaction_energy_eV": {"rev-vdW-DF2": -0.43, "r²SCAN+rVV10": -0.55, "optB88-vdW": -0.36, "RPBE": -0.38, "range": "0.19 eV, 44% of their mean size (0.19 eV without RPBE)", "signs": "agree"}, "rates": {"about": "By transition-state theory, at kT/h over the highest in free energy of the top and the two sides, with no tunnelling, diffusion or count of equivalent paths. Where two fragments meet, a constant is per site, and is to be multiplied by both coverages. The adsorbate's atoms vibrate harmonically on a rigid slab, with imaginary modes and those under 50 cm⁻¹ raised to that, which understates the entropy of what is loosely bound.", "°C": [200, 300, 400], "forward": {"rev-vdW-DF2_zero_point_change_to_the_top_eV": -0.01, "rev-vdW-DF2_prefactor_over_the_top_at_300_°C_per_s": "2.8e+12", "log10_rate_constant_per_s": {"rev-vdW-DF2": [11.7, 11.8, 11.9], "r²SCAN+rVV10": [11.8, 11.9, 12.0], "optB88-vdW": [11.7, 11.9, 11.9], "RPBE": [11.5, 11.7, 11.8], "range": [0.3, 0.2, 0.2], "range_without_RPBE": [0.1, 0.1, 0.1]}}, "backward": {"rev-vdW-DF2_zero_point_change_to_the_top_eV": 0.0, "rev-vdW-DF2_prefactor_over_the_top_at_300_°C_per_s": "3.0e+12", "log10_rate_constant_per_s": {"rev-vdW-DF2": [7.2, 8.1, 8.8], "r²SCAN+rVV10": [6.0, 7.1, 7.9], "optB88-vdW": [7.9, 8.7, 9.3], "RPBE": [7.5, 8.4, 9.0], "range": [1.9, 1.6, 1.4], "range_without_RPBE": [1.9, 1.6, 1.4]}}}, "in_rev-vdW-DF2": {"apart": {"SiBr2I*": "Si to 1 Nb; I to 1 Nb and 1 Si", "SiBr2*": "Si to 1 Nb and 1 Si; Br to 1 Nb", "I*": "I to 1 Nb and 1 Si"}, "along_the_path": {"before": {"eV_against_the_top_on_the_structures_mesh": -0.07, "parting_Si2–I4_Å": 2.73, "bonded": "Si to 1 Nb; I to 1 Nb and 1 Si"}, "top": {"eV_against_the_top_on_the_structures_mesh": 0.0, "parting_Si2–I4_Å": 3.29, "bonded": "Si to 1 Nb; I to 1 Nb and 1 Si"}, "after": {"eV_against_the_top_on_the_structures_mesh": -0.1, "parting_Si2–I4_Å": 4.21, "bonded": "Si to 1 Nb and 1 Si; I to 1 Nb and 1 Si"}}, "at_the_top": {"bonds_to_the_slab_Å": {"Si2–Nb(s)": [2.51], "I4–Si(s)": [2.78], "I4–Nb(s)": [3.05]}, "own_bonds_Å": {"Br1–Si2": 2.27, "Si2–Br3": 2.26}, "bader_charge_e": -0.53, "bader_charges_e": {"Br1": -0.63, "Si2": 1.09, "Br3": -0.62, "I4": -0.37}, "work_function_eV": {"clean": 4.98, "with_it": 5.06}, "d_band_centre_of_the_bonded_atoms_when_clean_eV": 0.62, "largest_move_of_a_slab_atom_Å": 0.17, "wavenumbers_cm-1": "42i 23 25 36 51 79 85 88 126 154 382 421", "structure_Å": "Br1 0.00 0.00 3.09; Si2 0.93 1.58 1.75; Br3 2.39 2.57 3.17; I4 -1.31 3.99 1.79; Nb(s) 0.92 1.66 -0.75; Nb(s) -0.50 4.58 -1.10; Si(s) -2.94 3.47 -0.41"}}, "run_times": ["a search for a fragment's poses with the learned potential PET-MAD (91 atoms): 509 s on 16 vCPUs (AMD EPYC).", "a search for a step's saddles with the learned potential PET-MAD (91 atoms): 608 s on 16 vCPUs (AMD EPYC).", "rev-vdW-DF2 search for a saddle and its ends in our DFT code, with the learned potential PET-MAD choosing the steps, 2 runs (91 atoms): 289 to 667 s each on 16 vCPUs (AMD EPYC, Intel Xeon).", "rev-vdW-DF2 relaxation of a slab in our DFT code (87 atoms): 33 s on 16 vCPUs (AMD EPYC).", "rev-vdW-DF2 single point on a slab in our DFT code, with a search for lower electronic states, 3 runs (87 to 91 atoms): 16 to 234 s each on 16 vCPUs (AMD EPYC).", "r²SCAN+rVV10 single point on a slab in our DFT code, with a search for lower electronic states, 2 runs (87 to 91 atoms): 89 to 133 s each on 16 vCPUs (AMD EPYC).", "optB88-vdW single point on a slab in our DFT code, with a search for lower electronic states, 2 runs (87 to 91 atoms): 48 to 52 s each on 16 vCPUs (AMD EPYC).", "RPBE single point on a slab in our DFT code, with a search for lower electronic states, 2 runs (87 to 91 atoms): 24 to 42 s each on 16 vCPUs (AMD EPYC, Intel Xeon).", "searches for saddles and their ends with a learned potential, and not DFT (91 atoms): 25 s on one shared H100.", "rev-vdW-DF2 force constants of an adsorbate by finite differences in our DFT code (91 atoms): 385 s on 16 vCPUs (AMD EPYC)."]}